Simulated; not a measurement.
{"material": "BaPtSn3", "space_group": "I4mm (107)", "method": "Plane-wave PAW DFT in our DFT code, on a perfect, fully ordered crystal, which may really be disordered, or stable only at another pressure or temperature. The main method, r²SCAN, relaxed it at 0 K within its space group, and searched its primitive cell for a lower electronic or magnetic state. Its Fermi surface is in r²SCAN, PBEsol, LAK (the meta-GGA of Lebeda, Aschebrock and Kümmel), HSE06 and r²SCAN with spin–orbit coupling, all from that structure and any moments, with no further search. Spin–orbit coupling is left out unless it's named. The interpolated bands were cut into sheets at a row of energies, for a thermal mean at 295 K, and Chambers's formula was summed over the electrons' semiclassical orbits on them, without magnetic breakdown. Except in any section on phonons, the scattering isn't calculated. Every state is assumed to have either the same mean free path λ or the same relaxation time, whose size then cancels from the weak-field Hall coefficient. In r²SCAN with spin–orbit coupling the sheets are the program's coarser ones, since the run with the usual ones failed. The Hall tensors for assumed scattering in r²SCAN with spin–orbit coupling, at 295 K, and any bands' parts of them, come instead from further runs, in which our own code summed the weak-field limit of Chambers's formula over the sheets' triangles, with no orbits. Those sheets were cut at the usual accuracy, though in r²SCAN with spin–orbit coupling without the program's optional refinement.", "definitions": "The Hall tensor R is that of E = (R B) × J, and is negative for electrons. Its mean is a third of its trace. The Hall density is 1/|eR|, from that mean, and counts the carriers only for a single round pocket. ρλ is the resistivity times an equal path, and its mean is that of the mean conductivity. The Hall mobility is the size of the mean R over the mean resistivity, so in an anisotropic metal it mixes directions. It's left out where the anisotropy is extreme, or puts it above the mobility for every choice of axes. The ballistic conductance is per area of the named plane. x lies along a, y in the plane of a and b, and z at right angles to both.", "tests": "Our tests, as shares of a Hall tensor's largest component (or of 0.5e-10 m³/C, if that is more), for assumed scattering: in the main method, finer meshes and sheets moved about 4,000 metals' tensors at 0 K by a median 0.3%, about one in 100 by over 10%, and the worst by 56%. Our own sum over the triangles stands in for the orbits where the usual sheets failed, where ρλ differs over tenfold between directions, or where the tensors at 0 and 295 K lie very far apart. In PBEsol, VASP with BoltzTraP2 repeated 131 cells of up to 8 atoms within a median 2.5% for equal paths and 5% for equal times, though a tenth were over about 20% off, and the worst 73%. The finer settings moved the mean transverse magnetoresistance at 100 T nm by a median 0.3% of itself and up to 20%, where it's over 0.001%. HSE06's k-mesh is twice as coarse as the others', and neither it nor the phonons' meshes were tested.", "lab_check": "Our Hall coefficients missed their lab check, which was fixed beforehand for equal paths. In 15 nonmagnetic compounds at room temperature, two of them silicides and none an aluminide, the main method's differed from the measured ones by a median 59%, with one sign wrong, and 5 of 14 elements' signs were wrong too. For equal times the compounds' differed by 57%, with no sign wrong. With the phonons' own scattering they differed by 39%, with no sign wrong, in the 14 that gave a value. Most of the measurements are of films or were read off figures, and three doubtful ones were left out. Other studies of three of our worst misses, which we looked for only afterwards, differ from those used by up to tenfold and lie nearer to ours, so these figures may overstate our errors up to twofold.", "series": ["Crystals in I4mm with 1 Ba, 1+2 Sn and 1 X in the primitive cell: Hall coefficients", "Crystals in I4mm with 1 Ba, 1 Pt and 1+2 X in the primitive cell: Hall coefficients"], "doubts": ["Some of these results are doubtful; see the notes after them."], "with_the_phonons'_scattering": "Its phonons weren't calculated, so its stability is unchecked too.", "Hall_coefficient_at_295_K_for_assumed_scattering_1e-10_m3_C": {"r²SCAN": {"equal_mean_free_paths": {"field along a": 0.42, "field along c": 7.09, "mean": 2.64}, "equal_relaxation_times": {"field along a": 3.89, "field along c": 7.39, "mean": 5.06}}, "PBEsol": {"equal_mean_free_paths": {"field along a": 0.911, "field along c": 6.9, "mean": 2.91}, "equal_relaxation_times": {"field along a": 3.49, "field along c": 7.25, "mean": 4.75}}, "LAK": {"equal_mean_free_paths": {"field along a": 0.466, "field along c": 6.83, "mean": 2.59}, "equal_relaxation_times": {"field along a": 4.14, "field along c": 7.27, "mean": 5.18}}, "HSE06": {"equal_mean_free_paths": {"field along a": 0.411, "field along c": 6.28, "mean": 2.37}, "equal_relaxation_times": {"field along a": 3.7, "field along c": 7.13, "mean": 4.84}}, "r²SCAN with spin–orbit coupling": {"equal_mean_free_paths": {"field along a": 0.592, "field along c": 2.85, "mean": 1.34}, "equal_relaxation_times": {"field along a": 4.03, "field along c": 5.72, "mean": 4.59}}}, "its_mean_for_equal_paths": {"sign": "All 5 methods with a value have it positive, though they share that assumption.", "range_across_methods_1e-10_m3_C": 1.57, "as_percent_of_their_mean_size": 66.0}, "from_that_mean": {"r²SCAN": {"sign": "as of holes", "Hall_density_1e22_per_cm3": 2.36, "Hall_density_per_atom": 0.641, "Hall_mobility_for_each_nm_of_path_cm2_V_s": 1.24}, "PBEsol": {"sign": "as of holes", "Hall_density_1e22_per_cm3": 2.15, "Hall_density_per_atom": 0.583, "Hall_mobility_for_each_nm_of_path_cm2_V_s": 1.38}, "LAK": {"sign": "as of holes", "Hall_density_1e22_per_cm3": 2.41, "Hall_density_per_atom": 0.655, "Hall_mobility_for_each_nm_of_path_cm2_V_s": 1.21}, "HSE06": {"sign": "as of holes", "Hall_density_1e22_per_cm3": 2.64, "Hall_density_per_atom": 0.716, "Hall_mobility_for_each_nm_of_path_cm2_V_s": 1.12}, "r²SCAN with spin–orbit coupling": {"sign": "as of holes", "Hall_density_1e22_per_cm3": 4.64, "Hall_density_per_atom": 1.26, "Hall_mobility_for_each_nm_of_path_cm2_V_s": 0.574}}, "by_band_in_r²SCAN_for_equal_paths": {"about": "The bands near the Fermi level, upwards in energy, but for those with next to no part. Two that a screw axis sticks together on a face of the zone count as one.", "bands": [{"percent_of_the_conductivity": 7.3, "part_of_the_mean_Hall_coefficient_1e-10_m3_C": 1.34}, {"percent_of_the_conductivity": 40.0, "part_of_the_mean_Hall_coefficient_1e-10_m3_C": 5.51}, {"percent_of_the_conductivity": 52.7, "part_of_the_mean_Hall_coefficient_1e-10_m3_C": -4.21}]}, "magnetoresistance": {"about": "The rise of the resistivity in a field, in % and to no finer than 0.001, for equal paths. It depends only on the field times the path. A mean is over fields and currents along x, y and z. These values have no lab check.", "transverse_mean": {"r²SCAN": {"100 T nm": 2.0, "1000 T nm": 50.0}, "PBEsol": {"100 T nm": 2.1, "1000 T nm": 53.0}, "LAK": {"100 T nm": 1.9, "1000 T nm": 48.0}, "HSE06": {"100 T nm": 2.0, "1000 T nm": 50.0}, "r²SCAN with spin–orbit coupling": {"100 T nm": 1.8, "1000 T nm": 48.0}}, "longitudinal_mean": {"r²SCAN": {"100 T nm": 1.0, "1000 T nm": 17.0}, "PBEsol": {"100 T nm": 1.1, "1000 T nm": 18.0}, "LAK": {"100 T nm": 0.98, "1000 T nm": 16.0}, "HSE06": {"100 T nm": 1.0, "1000 T nm": 17.0}, "r²SCAN with spin–orbit coupling": {"100 T nm": 0.97, "1000 T nm": 18.0}}, "in_r²SCAN_at_100_T_nm": {"field along x": {"current along x": 1.2, "current along y": 1.9, "current along z": 1.2}, "field along y": {"current along x": 1.9, "current along y": 1.2, "current along z": 1.2}, "field along z": {"current along x": 2.8, "current along y": 2.8, "current along z": 0.54}}}, "Fermi_surface": {"r²SCAN": {"rho_lambda_1e-16_ohm_m2": {"along a": 19.6, "along c": 25.8, "mean": 21.3}, "mean_speed_1e5_m_s": 7.91, "ballistic_conductance_1e15_S_m2": {"(001)": 0.287, "(100)": 0.367, "(110)": 0.364, "(101)": 0.364, "(111)": 0.363}}, "PBEsol": {"rho_lambda_1e-16_ohm_m2": {"along a": 19.2, "along c": 26.2, "mean": 21.1}, "mean_speed_1e5_m_s": 7.54, "ballistic_conductance_1e15_S_m2": {"(001)": 0.288, "(100)": 0.373, "(110)": 0.372, "(101)": 0.369, "(111)": 0.37}}, "LAK": {"rho_lambda_1e-16_ohm_m2": {"along a": 19.6, "along c": 26.0, "mean": 21.4}, "mean_speed_1e5_m_s": 7.93, "ballistic_conductance_1e15_S_m2": {"(001)": 0.283, "(100)": 0.367, "(110)": 0.364, "(101)": 0.364, "(111)": 0.363}}, "HSE06": {"rho_lambda_1e-16_ohm_m2": {"along a": 19.3, "along c": 26.2, "mean": 21.2}, "mean_speed_1e5_m_s": 8.54, "ballistic_conductance_1e15_S_m2": {"(001)": 0.285, "(100)": 0.372, "(110)": 0.37, "(101)": 0.368, "(111)": 0.368}}, "r²SCAN with spin–orbit coupling": {"rho_lambda_1e-16_ohm_m2": {"along a": 22.3, "along c": 26.2, "mean": 23.4}, "mean_speed_1e5_m_s": 7.47, "ballistic_conductance_1e15_S_m2": {"(001)": 0.276, "(100)": 0.333, "(110)": 0.319, "(101)": 0.332, "(111)": 0.321}}}, "at_0_K": {"Hall_coefficient_1e-10_m3_C": {"r²SCAN": {"equal_mean_free_paths": {"field along a": 0.433, "field along c": 7.97, "mean": 2.95}, "equal_relaxation_times": {"field along a": 3.89, "field along c": 7.56, "mean": 5.12}}}, "largest_change_of_a_component_with_finer_meshes_and_sheets_in_r²SCAN": {"equal_mean_free_paths": {"1e-10_m3_C": 0.004, "percent_of_the_largest_component": 0.1}, "equal_relaxation_times": {"1e-10_m3_C": 0.001, "percent_of_the_largest_component": 0.0}}}, "copper_calculated_likewise": {"Hall_coefficient_at_295_K_1e-10_m3_C": {"with_the_phonons'_scattering": {"r²SCAN": -0.399, "PBEsol": -0.389, "RPBE": -0.477}, "equal_mean_free_paths": {"r²SCAN": -0.357, "PBEsol": -0.358, "LAK": -0.35, "HSE06": -0.375}, "equal_relaxation_times": {"r²SCAN": -0.452, "PBEsol": -0.453, "LAK": -0.444, "HSE06": -0.472}}, "transverse_magnetoresistance_at_100_T_nm_percent": {"r²SCAN": 0.027, "PBEsol": 0.027, "LAK": 0.027, "HSE06": 0.028}}, "structure_in_r²SCAN": {"conventional_cell": {"lengths_A": [4.9322, 4.9322, 11.1621], "angles_deg": [90.0, 90.0, 90.0]}, "primitive_vectors_A": [[-2.4661, 2.4661, 5.581], [2.4661, -2.4661, 5.581], [2.4661, 2.4661, -5.581]], "fractional_sites": [["Ba", 0.9999, 0.9999, 0.0], ["Pt", 0.3471, 0.3471, 0.0], ["Sn", 0.5845, 0.5845, 0.0], ["Sn", 0.7483, 0.2483, 0.5], ["Sn", 0.2483, 0.7483, 0.5]]}, "notes_on_the_results": {"doubts": ["In r²SCAN its bands' parts of the mean Hall coefficient for equal paths nearly cancel, so unequal scattering could change even its sign."]}, "run_times": ["relaxation of the crystal in our DFT code, with no result as it ran out of memory: 512 s on 32 vCPUs (Intel Xeon).", "r²SCAN relaxation of the crystal, with a search for lower electronic states, in our DFT code (5 atoms): 1,047 s on 60 vCPUs (Intel Xeon).", "r²SCAN Fermi sheets at 295 K, with their orbits in a magnetic field, in our DFT code (5 atoms): 132 s on 16 vCPUs (AMD EPYC).", "r²SCAN Fermi sheets at 0 K, with their orbits in a magnetic field, in our DFT code, 2 runs (5 atoms): 78 to 171 s each on 16 vCPUs (Intel Xeon).", "PBEsol Fermi sheets at 295 K, with their orbits in a magnetic field, in our DFT code (5 atoms): 128 s on 16 vCPUs (Intel Xeon).", "LAK Fermi sheets at 295 K, with their orbits in a magnetic field, in our DFT code (5 atoms): 117 s on 16 vCPUs (Intel Xeon).", "HSE06 Fermi sheets at 295 K, with their orbits in a magnetic field, in our DFT code (5 atoms): 116 s on 16 vCPUs (AMD EPYC).", "r²SCAN with spin–orbit coupling Fermi sheets at 295 K, with their orbits in a magnetic field, in our DFT code, in which at least one calculation stopped for want of memory: 187 s on 16 vCPUs (AMD EPYC).", "r²SCAN with spin–orbit coupling Fermi sheets at 295 K, with their orbits in a magnetic field, in our DFT code (5 atoms): 86 s on 16 vCPUs (AMD EPYC).", "r²SCAN with spin–orbit coupling Fermi sheets at 295 K, for the sum over their triangles, in our DFT code (5 atoms): 166 s on 16 vCPUs (Intel Xeon)."]}